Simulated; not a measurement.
{"formula": "Rb2NaNpSe4", "space_group": "P2/m", "property": "Mössbauer parameters", "of": {"nucleus": "237Np"}, "method": {"name": "r²SCAN+rVV10", "program": "dft", "known_error": "In our tests its isomer shifts missed 6 measured ones by 6 mm/s on average, of a range of 92."}, "notes": ["The parameters are for atoms at rest. They are calculated with harder PAW data than usual. Velocities are for the γ ray of 59.54 keV. The coupling is eQVzz, for the ground level's tabulated quadrupole moment Q of +3886 mb (Stone, IAEA, INDC(NDS)-0833, 2021).", "The isomer shift is against NpAl₂, from the density at the nucleus by a straight line that is fitted to the measured shifts of 6 sites. So few sites, of which only one is in a metal, make the known error itself unsure. The one of Np(VI) was missed by 16 mm/s when it was left out of the fit. We haven't compared this nucleus's calculated couplings with measured ones.", "Spin–orbit coupling is left out, which can move the gradients at and beside Np. In our tests it moved some heavy elements' by next to nothing, and Bi's in Bi₂Se₃ by over half.", "The gradients are those of the magnetic state, whose order, uneven filling of the orbitals or slight distortion can give a site a gradient or an asymmetry that the structure's symmetry forbids.", "The remaining notes are on the crystal's structure and ground state.", "A partly filled 5f shell has several states in r²SCAN, and a calculation can end in one that is up to 0.1 eV per atom above the lowest, with another gap and another ranking of the magnetic orders.", "The ground state's moments on neptunium are the spins alone, without the orbital moments that spin–orbit coupling brings. The real moments on neptunium, and their order, may be quite different, or they may vanish.", "r²SCAN puts the filled 5f levels of neptunium too high and the empty ones too low, so the real gap may be much wider than r²SCAN's.", "With spin–orbit coupling a gap in r²SCAN+rVV10 is usually too narrow, so it needn't be nearer the real one than the gap without.", "r²SCAN+rVV10 can choose the wrong magnetic order, or give one to a crystal that really has none."], "structure": {"cell": {"a": 7.315, "b": 4.293, "c": 8.172, "beta": 107.29}, "sites": [["Rb", "1a", 0, 0, 0], ["Rb", "1e", 0.5, 0.5, 0], ["Na", "1f", 0, 0.5, 0.5], ["Np", "1g", 0.5, 0, 0.5], ["Se", "2m", 0.2649, 0, 0.694], ["Se", "2n", 0.2852, 0.5, 0.3045]], "relaxed_in": "r²SCAN+rVV10", "starting_structure": "a calculated one from the Alexandria database"}, "values": {"sites": {"Np": {"isomer_shift_mm_per_s": -11, "quadrupole_coupling_mm_per_s": null}}}, "ground_state": {"method": "r²SCAN+rVV10", "program": "dft", "energy_above_hull_meV_per_atom": 77, "magnetic_order": "antiferromagnetic"}, "notes_on_the_results": {"notes": ["At Np the calculation gives a quadrupole coupling eQVzz of +23.82 mm/s, from Vzz = +12.2 at 64° to its shortest bond (to Se) and η = 0.50, with Vzz in 10²¹ V/m².", "No quadrupole coupling is given as a value, since the f shell may be partly filled, and this calculation can't be relied on for which of its orbitals are filled.", "No hyperfine field is given, since at Np it usually comes mostly from the 5f electrons' orbital moment, which needs spin–orbit coupling."]}, "run_times": {"this_property": ["r²SCAN+rVV10 single point with electric field gradients (16 atoms, 80 k-points, spin-polarised, 800 eV cutoff): 7.2 min on 16 vCPUs (Intel Xeon)."]}}